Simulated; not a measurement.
{"formula": "TiTaMnCo", "space_group": "P4mm", "property": "magnetic ground state among collinear orders", "method": {"name": "r²SCAN", "program": "dft", "known_error": "On metals of V to Ni other than oxides and halides in our tests, it told rightly whether a magnet has a net moment or is an antiferromagnet in 82 of 96, made strong magnets' net moments 14% too large on average, and gave moments to 13 of 22 that have no magnetic order. Its competing phases and elements may have used any of our builds. Put on one zero, their energies agreed within 0.13 meV per atom in nine of ten, but about one magnetic run in fifty ended in another state."}, "notes": ["The moments are spins alone, and a site's is that within a sphere whose radius is about 0.4 of its atom's shortest bond.", "The values with spin–orbit coupling rest on a further run, with no atom moved and the spins started along c. All the others leave it out.", "The polarisation is averaged over about 0.1 eV.", "Moments that are too large can reverse the polarisation's sign, as they do in iron.", "r²SCAN puts the magnetic metals Cr, Fe and Co too low in energy beside many of their compounds, so one that has been made can seem unstable, most of all where that element is among its competing phases.", "In our tests r²SCAN made most magnetic metals' net moments too large, a few by over half. A weak moment can be several times too large, and even a large one may not be real."], "caution": "Some of these results are doubtful; see the notes after them.", "structure": {"cell": {"a": 3.027, "c": 5.986}, "sites": [["Ti", "1a", 0, 0, 0], ["Ta", "1a", 0, 0, 0.4903], ["Mn", "1b", 0.5, 0.5, 0.2445], ["Co", "1b", 0.5, 0.5, 0.7495]], "relaxed_in": "r²SCAN", "starting_structure": "a calculated one from the Alexandria database"}, "values": {"magnetic_order": "ferromagnetic", "kind_of_order_is_decided_in_this_method": true, "net_moment_μB_per_formula_unit": 0.98, "magnetisation_T": 0.21, "site_moments_μB": {"Ti": -0.03, "Mn": -0.15, "Co": 1.36}, "spin_polarisation_at_fermi_level_percent": 63, "with_spin_orbit": {"sizes_of_spin_moments_μB": {"Co": 1.36}, "net_spin_moment_μB_per_formula_unit": 0.99}, "without_it_on_the_same_k_points": {"sizes_of_spin_moments_μB": {"Co": 1.36}, "net_spin_moment_μB_per_formula_unit": 0.99}, "list_of_orders": [{"order": "parallel spins", "energy_meV_per_magnetic_atom": 0}, {"order": "spins opposed in 1/4 of the Co–Co pairs at 3.03 Å and none at 5.98 Å", "energy_meV_per_magnetic_atom": 22}, {"order": "spins opposed in none of the Co–Co pairs at 3.03 Å and all at 5.98 Å", "energy_meV_per_magnetic_atom": 48}, {"order": "spins opposed in half of the Co–Co pairs at 3.03 Å and none at 5.98 Å", "energy_meV_per_magnetic_atom": 61}, {"order": "spins opposed in all of the Co–Co pairs at 3.03 Å and none at 5.98 Å", "energy_meV_per_magnetic_atom": 88}]}, "ground_state": {"method": "r²SCAN", "program": "dft", "energy_above_hull_meV_per_atom": 45}, "notes_on_the_results": {"notes": ["By their coarse meshes of k-points, the list's energies can be several meV off.", "This is the lowest state found from 20 collinear starts. The list's distances and energies, per Co, are from rougher runs with fewer k-points, on the structure relaxed from parallel spins. With the two compared states relaxed and with the full k-points, the best other state of short period (spins opposed in none of the pairs at 3.03 Å and all at 5.98 Å) lies 49 meV per Co higher. An order that turns over less often, as with two layers up and two down, or unevenly, as with one spin in four, lies closer to parallel spins, at +17.6 meV per Co with the full k-points, but isn't counted as the best other state. The list leaves out further states, from +96 up."]}}